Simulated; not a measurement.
{"film": "Mo", "face": "Mo(111)", "precursor": "Mo((CH3)3CN)2(N(CH3)2)2", "co_reactants": ["H2"], "abbreviations": {"tmm": "trimethylenemethane, C4H6"}, "about": "A calculated cycle of thermal atomic layer deposition (ALD), in growth on one face of the film itself, so it says nothing of nucleation on another material. Its values are calculated, and use a measurement only where they say so. The precursor and the process may never have been tried, and volatility wasn't calculated. * marks an adsorbed species, (g) a gas and (s) a solid. Formulas show which atoms are joined, and no multiple bonds.", "caveat": "In rev-vdW-DF2's tests of this slab with Cl, CO and an adatom, a finer k-mesh than the energies' moved an energy of adsorption by up to 0.03 eV (1.5%), a wider cell (where the site was the same) by 0.010 eV (0.6%), and more held layers by 0.06 eV (3.7%), where the percentages are of those energies' mean size.", "series": ["Thermal ALD on Mo(111) with H2, in which the metal's precursor changes", "Thermal ALD on Mo(111) from Mo((CH3)3CN)2(N(CH3)2)2, in which the co-reactant changes", "Thermal ALD from Mo((CH3)3CN)2(N(CH3)2)2 and H2, in which the film or its face changes"], "conditions": "Mo((CH3)3CN)2(N(CH3)2)2 at 10 Pa for 2 s, then H2 at 100 Pa for 10 s, each followed by 5 s in vacuum.", "method": {"slab": "The slab was cut from the crystal at rev-vdW-DF2's lattice (a = 3.149 Å), and is 9.7 Å thick, with its lowest 50% of atoms held. In rev-vdW-DF2 its surface energy is 8% above that of the lowest face that was tried, (110).", "dft": "Plane-wave PAW DFT in our DFT code. Each adsorbed fragment and each step was calculated alone on a slab about 11 to 14 Å wide. Learned potentials proposed poses and paths, and rev-vdW-DF2 gave the structures and the adsorbates' harmonic vibrations. r²SCAN+rVV10, optB88-vdW and RPBE are single points on those. optB88-vdW is close kin to rev-vdW-DF2, so their agreement shows little. RPBE has no dispersion, and can leave a molecule unbound on those structures, which acts as a false barrier to its landing, so its kinetics means little for bulky precursors.", "network": "The steps were listed by rule: the loss of each ligand, the scissions of small fragments, chosen transfers of H and of ligands, and the ways to volatile products. A step outside that list may be faster. A metal complex or silane that any of our cycles doses is taken only in the pose in which it lands, even where a step makes it on the face. Some have a form that is lower by 0.2 to about 2 eV, so such a step can be far too slow. A larger ligand breaks down only by the one or two routes that a rough search with the learned potential PET-MAD found easiest, and takes H in one order. That choice matters: for one Ru precursor, adding other cycles' carbon fragments cut the growth 7 to 600 times, and the precursor's own deposition thousands of times.", "rates": "Harmonic transition-state theory, on the adsorbates' own modes less a saddle's lowest, with those under 50 cm⁻¹ raised to that, and ideal gases with their full entropy. There's no tunnelling, and equivalent paths count once. Diffusion and a molecule's landing in its adsorbed state are assumed to have no barrier. An atom joins or leaves a solid, with no barrier, as a bare adatom. On a flat face a lone one usually lies well above the solid, so the last ligand may leave more easily at a real step or island. A metal atom can also do so with one of the face's O, as at a kink, and in a further run with one halogen. Either can give etching, which may or may not be real. Where DFT's layers of a compound film's own elements, or of Al or Zn, gather into islands, atoms also pass straight between those and the solids, which can speed etching as well as growth, though a step's values are a lone adatom's. Other atoms first have to leave theirs.", "simulation": "Our own mean-field rate equations, with 15 sites a nm² and nothing fitted to measurements, ran from the clean face for up to 100 cycles. Residues can go on building up for thousands, so even a growth that isn't marked as still changing may later fall, or stop. By-products never return, one with a metal, Si or B but no C or H leaves no faster than its vapour pressure in that functional allows (where it isn't also a reactant, and the calculated solids and 100 Pa of O2 can make it up; RPBE's is often many powers of ten above the others', and can give false etching), and the face keeps its structure. In a cycle, residues stay on top and block the face, and a solid that their chemical potentials favour is only noted. The precursor was also run by itself, on the steps that all its cycles on this face share, and once more with its metal's carbides, nitrides, oxides and phosphides free to grow and one atomic layer of the film within reach. Any carbon of its own can also become graphite, with no barrier, in a third such run, and in no other. In those three its own O, and its N except on a nitride, are crowded as its other fragments are. No other solid has a surface of its own, so the model can miss the growth of an oxide that ends a real window. The cycles ended sooner only where they repeated exactly, or were very slow to integrate. Any others are marked as still changing if their deposit varied by over 5% plus 0.005 atoms a nm² in the last 30, unless they swing. A swing's mean can depend on the time steps. Bare foreign adatoms that are under 1e-20 a site name no solid, unless the face also holds islands of them, or bare carbon chains.", "crowding": "A fragment's binding weakens as in DFT's layers of it, or of one with the same two or more atoms other than H, and steeply beyond the densest, which a small cell can make too sharp for a large ligand. Any other, and NH3, is raised by the layer's spreading pressure times its van der Waals footprint, and if it's volatile by at most its binding. Any attraction in DFT's layers is left out, unless single atoms gather into islands. A gas with a calculated vapour pressure counts as volatile above 1e-4 Pa, a sharp switch that can itself start or stop the growth. Only this cycle's own layers lend their curves, so another cycle on this face may crowd the same fragment differently. A molecule that may lie on top of the layer takes almost no room, so one that evaporates slowly can pile up past a layer. A metal complex's saddle is raised as its reactants are, and any other by the mean of its two sides. There are no hydrogen bonds between unlike species, so NH3 and H2O are hindered too much. In 5678 of our rev-vdW-DF2 calculations of a fragment or a saddle in a layer of another, made after this rule was chosen, the mean rise was 0.52 eV, and 0.80 eV by this rule, whose mean error was 0.50 eV (77% of the rises' mean size). 40% of those layers were of O, CO, Cl or F, and 75% on pure metals. A full layer can jam, since a step's products need their whole size in it, which can give a false lack of growth. Growth can be very sensitive to those sizes: making one residue 7% smaller cut one cycle's a hundredfold, and giving fragments that differ only in H their own sizes, in place of one, moved some onsets by over 200 K, in several functionals alike. The model also assumes that H crowds only H, that bare metal atoms crowd only each other, that a co-reactant's own O, N, halogen, Si, B, Al or Zn species crowd only each other (but for O beside a halide or oxide precursor), and that all the rest crowd each other. In DFT's layers those groups do crowd each other. The assumption stands in for a real layer's defects and for reactions on top of it, so the groups' amounts can add up to more than a real face holds. One further run has a single group. Where a layer was calculated in two cells, and its lone fragment binds more strongly in the wider one than in the narrower, that gain is left out, as is any smaller repulsion."}, "checks_against_measurements": ["This model missed our pass mark against published processes (70% of each outcome right, and temperatures within 50 K, better than guessing their median and 75% in order). So did an earlier version, whose cases guided its changes. It ran at its own doses, on flat faces, and is fitted to no case, but wasn't built blind to any. Growth counted, self-limited or not, at any temperature that the paper tried, unless one foreign solid stayed favoured. The figures are rev-vdW-DF2's. Its new cases are too few for a pass. Of 6 processes that grew the metal, it grew it in 3, but all of those are just old cases with one more dose. In 6 that grew an oxide or a nitride, it grew no metal, but nothing else either. For 7 precursors, its temperatures of decomposition were a mean 219 K from the published ones (42% of the absolute temperature; +162 K with its sign), or 120 K (23%; +40 K) if their carbon can become graphite, against 85 K for guessing their median. Many of the published ones are only upper bounds, and one is disputed. On the old cases, which are no test of the changes, it grew the metal in 19 of the 24 that did (RPBE in 4, and rev-vdW-DF2 in 2 if every adsorbate crowds every other), and wrongly in 3 of the 11 that didn't. It was off by 78 K (16%; +58 K) in 18 lowest reported temperatures of growth, against 47 K for guessing, and by 267 K (50%; +255 K) in 8 of decomposition, or 126 K (24%; +37 K) with graphite, against 86 K. Temperatures outside 50 to 650 °C count as those ends, and without graphite 9 of the 15 precursors didn't decompose below 650 °C. Most of the processes that grew the metal burn the ligands of Ru, Rh or Ir, and none confirms the model's growth from a chloride, or of a silicide or an aluminide.", "The model also missed our pass mark on published processes for Co, Cu, Ni, Pt, W and four nitrides, with no silicide or aluminide among them. They were listed beforehand, but the model was then changed after runs on closely related cycles, and a few weren't calculated. In rev-vdW-DF2 it grew the metal in 13 of 15 that did (7 if every adsorbate crowds every other, and 4 in RPBE), though two of those were only a Cu precursor's own decomposition. The count stayed at 13 until more of nitrogen's steps were added, which made it 14, but that came after these results had been seen, so the gain is no test. It grew the metal in just 2 of 12 more that had been set aside as poorer tests. It grew a conducting nitride in 2 of 10 that did, and only from 450 °C. Of 28 that gave an oxide, another nitride or nothing, it wrongly grew the conductor in 11 (4 with that crowding), and nothing in 14. With O₂ or O₃ as the only co-reactant, all 12 processes of Co, Cu, Ni and W really gave oxides, but it gave the metal in 7. It was off by a mean 122 K (23% of the absolute temperature; +89 K with its sign) in 11 lowest reported temperatures of growth, most of all on the nitrides, against 79 K for guessing their median. In 11 temperatures of decomposition, many only bounds and none on Cu or Ni, it was off by 264 K (51%; +264 K), or 135 K (26%; +84 K) with graphite, against 66 K. Those figures count as 650 °C the 2 that didn't grow below that, and the 7 that didn't decompose (1 with graphite).", "Against the tabulated enthalpies of 26 whole reactions of 12 precursors (halides, carbonyls and RuO₄), for each molecule of precursor, the mean absolute error was 1.57 eV (47% of the mean size) in rev-vdW-DF2, 1.59 (47%) in r²SCAN+rVV10, 1.94 (57%) in optB88-vdW and 1.76 (52%) in RPBE. Every one was too far uphill in every method, so the methods' spread doesn't show this error. VASP repeated three of them in all but RPBE, and was a further 0.05 to 0.36 eV uphill (2% to 13% of the error). In rev-vdW-DF2, 93 differences between them of over 0.3 eV (5.1 on average) were 15% off, and 95% had the right sign. So rev-vdW-DF2 missed our pass mark (0.5 eV and 15%). For 3 that burn two precursors' ligands, the mean absolute error was 5.53 eV (8.9% of the mean size) in rev-vdW-DF2, 4.46 (7.1%) in r²SCAN+rVV10, 5.67 (9.1%) in optB88-vdW and 4.88 (7.8%) in RPBE. So rev-vdW-DF2 missed our pass mark (the same).", "Against 15 barriers of small molecules on Ru, Rh, Ir and NiAl, derived from measurements (three are those of functionals that match molecular beams, one of them RPBE), the mean absolute error was 0.41 eV (46% of the mean size) in rev-vdW-DF2, 0.50 (55%) in r²SCAN+rVV10, 0.35 (39%) in optB88-vdW and 0.16 (18%) in RPBE. On average rev-vdW-DF2 put the 7 from the gas 0.56 eV (77%) too low, the 5 splittings on the surface 0.29 eV (31%) too low and the 3 recombinations 0.28 eV (22%) too high. In rev-vdW-DF2, 29 differences between them of over 0.2 eV (0.87 on average) were 58% off, and 86% had the right sign. So rev-vdW-DF2 missed our pass mark (0.2 eV and 25%, with differences under 50% off and 85% right in sign). RPBE met it. Trends between faces are barely tested. No measured case had a halogen, a precursor or a large ligand, or was on Mo or a silicide.", "Against 9 binding energies of H, O and small molecules on Ru, Rh and Ir, derived from measurements, the mean absolute error was 0.33 eV (29% of the mean size) in rev-vdW-DF2, 0.49 (43%) in r²SCAN+rVV10, 0.33 (29%) in optB88-vdW and 0.29 (25%) in RPBE. In rev-vdW-DF2, all of them were too strong. RPBE's error is mostly that of NH₃ and two alkanes, which it binds too weakly or not at all. In rev-vdW-DF2, 7 differences between them of over 0.2 eV (0.61 on average) were 25% off, and 100% had the right sign. So rev-vdW-DF2 missed our pass mark (0.2 eV and 25%, with differences under 50% off and 85% right in sign). Trends between faces are barely tested. No measured case had a halogen, a precursor or a large ligand, or was on Mo or a compound."], "this_network": {"fragments": 84, "steps": {"with a saddle": 124, "with an estimated top": 1}, "layers": 13}, "how_steps_are_given": "Each functional's list is the reaction energy and the barrier (electronic, in eV), and log10 of the rate constant per second at 200, 300 and 400 °C. All are for the bare face, and count from reactants that lie apart, so crowding changes them. A rate is the constant times each reactant's coverage, and a landing's is for one site at its dose's pressure. The bonds and the prefactor are rev-vdW-DF2's, and the prefactor goes with the electronic barrier at 300 °C. The lists of fastest steps rank only scissions, chosen transfers and desorption, and not additions or most other reverse steps, which may be faster.", "cycle": {"simulation": "rev-vdW-DF2's at 400 °C", "outcome": "no growth of Mo, with solid MoC favoured", "route": "A closed route for one unit of film, which doesn't run at any useful rate. It's pieced together from the commonest steps in any of that simulation's cycles, with a preference for taking up a co-reactant and for ordinary by-products.", "net": {"reaction": "Mo((CH3)3CN)2(N(CH3)2)2(g) + 6 H2(g) → Mo(s) + 2 CH3NCH2(g) + N2(g) + 8 CH4(g)", "electronic energy, and free energy at 200, 300 and 400 °C with each gas at 1 bar, in eV": {"rev-vdW-DF2": [-2.62, -5.5, -6.17, -6.81], "r²SCAN+rVV10": [-3.03, -5.91, -6.58, -7.22], "optB88-vdW": [-2.48, -5.36, -6.03, -6.67], "RPBE": [-4.74, -7.62, -8.29, -8.93]}, "agreement": "The functionals agree on the sign at 300 °C, where they differ by up to 2.26 eV, or 33% of its mean size.", "by_other_methods": {"about": "Enthalpy at 298 K, partly from measurement. The gases and the solid's free atoms are in each method, in Gaussians, with rev-vdW-DF2's vibrations. The atoms condense by their elements' measured enthalpies of sublimation (CRC Handbook, 2000), and a compound forms from its elements in rev-vdW-DF2. It has no spin–orbit coupling, whose lowering of a heavy atom would put deposition further downhill. No rate or simulation uses it. Against the tabulated enthalpies of 12 reductions of gaseous halides and oxides by H₂, the mean absolute error was 0.46 eV (20% of the mean size) in ωB97M-V, 0.55 (23%) in ωB97M(2) and 0.35 (15%) in CCSD(T). So ωB97M-V missed our pass mark (0.5 eV and 15%). On the 26 reactions by which the slabs' methods were checked, the mean absolute error was 0.72 eV (21% of the mean size) in ωB97M-V, 0.85 (25%) in ωB97M(2) and 0.32 (9.4%) in CCSD(T). On the 3 that burn ligands, the mean absolute error was 1.68 eV (2.7% of the mean size) in ωB97M-V, 1.68 (2.7%) in ωB97M(2) and 0.32 (2.1%) in CCSD(T) (on the 1 that gave a value). No scored case had Rh or Ir.", "enthalpy_at_25_°C_eV": {"ωB97M-V": -4.41, "ωB97M(2)": -3.51}}}, "doses": [{"dose": "Mo((CH3)3CN)2(N(CH3)2)2", "sum": "Mo((CH3)3CN)2(N(CH3)2)2(g) → Mo(s) + 2 CH3NCH2(g) + 10 H2(g) + N2(g) + 4 C2*", "steps": [{"step": "Mo((CH3)3CN)2(N(CH3)2)2(g) → Mo((CH3)3CN)2(N(CH3)2)2*", "rev-vdW-DF2": [-4.77, 0.0, 3.7, 3.6, 3.6], "r²SCAN+rVV10": [-5.59, 0.0, 3.7, 3.6, 3.6], "optB88-vdW": [-4.68, 0.0, 3.7, 3.6, 3.6], "RPBE": [-0.34, 0.0, -3.6, -4.3, -4.7]}, {"step": "Mo((CH3)3CN)2(N(CH3)2)2* → Mo((CH3)3CN)2(CH3NCH2)(N(CH3)2)* + H*", "rev-vdW-DF2": [-0.84, 0.12, 12.4, 12.5, 12.5], "r²SCAN+rVV10": [-0.9, 0.13, 12.3, 12.4, 12.5], "optB88-vdW": [-0.79, 0.18, 11.8, 12.0, 12.1], "RPBE": [-0.71, 0.14, 12.2, 12.3, 12.4], "bonds_at_the_saddle": "C–H 1.47 Å", "log10_prefactor": 13.5}, {"step": "Mo((CH3)3CN)2(CH3NCH2)(N(CH3)2)* → Mo((CH3)3CN)2(N(CH3)2)* + CH3NCH2*", "rev-vdW-DF2": [-1.24, 0.16, 10.7, 11.0, 11.2], "r²SCAN+rVV10": [-1.22, 0.13, 11.0, 11.2, 11.4], "optB88-vdW": [-1.33, 0.16, 10.7, 11.0, 11.2], "RPBE": [-2.09, 0.05, 11.9, 12.0, 12.1], "bonds_at_the_saddle": "Mo–N 2.81 Å", "log10_prefactor": 12.4}, {"step": "Mo((CH3)3CN)2(N(CH3)2)* → Mo((CH3)3CN)2* + N(CH3)2*", "rev-vdW-DF2": [-0.87, 0.11, 12.4, 12.6, 12.7], "r²SCAN+rVV10": [-1.09, 0.09, 12.6, 12.7, 12.8], "optB88-vdW": [-0.73, 0.13, 12.2, 12.4, 12.6], "RPBE": [-0.65, 0.05, 13.0, 13.1, 13.1], "bonds_at_the_saddle": "Mo–N 2.70 Å", "log10_prefactor": 13.5}, {"step": "Mo((CH3)3CN)2* → Mo(CH3C(CH2)(CH3)N)((CH3)3CN)* + H*", "rev-vdW-DF2": [-0.08, 0.75, 6.7, 7.8, 8.6], "r²SCAN+rVV10": [-0.1, 0.83, 5.9, 7.1, 8.0], "optB88-vdW": [-0.09, 0.82, 6.0, 7.2, 8.1], "RPBE": [-0.04, 0.85, 5.7, 7.0, 7.9], "bonds_at_the_saddle": "C–H 1.61 Å", "log10_prefactor": 14.4}, {"step": "Mo(CH3C(CH2)(CH3)N)((CH3)3CN)* → Mo((CH3)3CN)* + CH3C(CH2)(CH3)N*", "rev-vdW-DF2": [0.6, 1.22, 0.4, 2.6, 4.2], "r²SCAN+rVV10": [0.59, 1.28, -0.2, 2.1, 3.7], "optB88-vdW": [0.71, 1.26, 0.0, 2.3, 3.9], "RPBE": [0.78, 1.29, -0.3, 2.0, 3.6], "bonds_at_the_saddle": "Mo–N 3.15 Å", "log10_prefactor": 13.4}, {"step": "Mo((CH3)3CN)* → Mo(CH3C(CH2)(CH3)N)* + H*", "rev-vdW-DF2": [-0.09, 0.8, 5.7, 6.9, 7.8], "r²SCAN+rVV10": [-0.18, 0.87, 5.0, 6.3, 7.3], "optB88-vdW": [-0.02, 0.88, 4.9, 6.2, 7.2], "RPBE": [0.05, 0.91, 4.5, 6.0, 7.0], "bonds_at_the_saddle": "C–H 1.63 Å", "log10_prefactor": 14.0}, {"step": "Mo(CH3C(CH2)(CH3)N)* → Mo* + CH3C(CH2)(CH3)N*", "rev-vdW-DF2": [0.17, 0.8, 4.7, 6.2, 7.2], "r²SCAN+rVV10": [0.24, 0.92, 3.5, 5.2, 6.4], "optB88-vdW": [0.18, 0.75, 5.3, 6.7, 7.6], "RPBE": [0.41, 0.86, 4.2, 5.7, 6.8], "bonds_at_the_saddle": "Mo–N 2.99 Å", "log10_prefactor": 13.3}, {"step": "CH3C(CH2)(CH3)N* → CH3C(CH2)CH3* + N*", "times": "2", "rev-vdW-DF2": [-0.6, 0.42, 9.0, 9.8, 10.3], "r²SCAN+rVV10": [-0.61, 0.48, 8.4, 9.3, 9.9], "optB88-vdW": [-0.6, 0.4, 9.2, 10.0, 10.5], "RPBE": [-0.64, 0.36, 9.7, 10.4, 10.8], "bonds_at_the_saddle": "C–N 2.02 Å", "log10_prefactor": 13.5}, {"step": "CH3C(CH2)CH3* → CH3C(CH2)CH2* + H*", "times": "2", "rev-vdW-DF2": [-0.38, 0.21, 11.8, 12.0, 12.1], "r²SCAN+rVV10": [-0.46, 0.21, 11.7, 11.9, 12.1], "optB88-vdW": [-0.41, 0.24, 11.4, 11.7, 11.9], "RPBE": [-0.4, 0.21, 11.7, 11.9, 12.1], "bonds_at_the_saddle": "C–H 1.50 Å", "log10_prefactor": 13.8}, {"step": "CH3C(CH2)CH2* → tmm* + H*", "times": "2", "rev-vdW-DF2": [-0.43, 0.34, 10.1, 10.5, 10.8], "r²SCAN+rVV10": [-0.5, 0.36, 9.9, 10.4, 10.7], "optB88-vdW": [-0.43, 0.42, 9.3, 9.8, 10.2], "RPBE": [-0.39, 0.46, 8.9, 9.5, 10.0], "bonds_at_the_saddle": "C–H 1.51 Å", "log10_prefactor": 13.5}, {"step": "tmm* → CH2C(CH)CH2* + H*", "times": "2", "rev-vdW-DF2": [0.0, 0.87, 5.1, 6.4, 7.4], "r²SCAN+rVV10": [-0.05, 0.93, 4.4, 5.9, 7.0], "optB88-vdW": [0.08, 0.95, 4.1, 5.7, 6.8], "RPBE": [0.12, 1.02, 3.4, 5.1, 6.3], "bonds_at_the_saddle": "C–H 1.82 Å", "log10_prefactor": 14.1}, {"step": "CH2C(CH)CH2* → CH2C(C)CH2* + H*", "times": "2", "rev-vdW-DF2": [-0.5, 0.34, 10.8, 11.2, 11.4], "r²SCAN+rVV10": [-0.56, 0.32, 10.9, 11.3, 11.6], "optB88-vdW": [-0.43, 0.46, 9.4, 10.0, 10.5], "RPBE": [-0.4, 0.47, 9.4, 10.0, 10.5], "bonds_at_the_saddle": "C–H 1.35 Å", "log10_prefactor": 14.1}, {"step": "CH2C(C)CH2* → CH2C(C)CH* + H*", "times": "2", "rev-vdW-DF2": [-0.4, 0.49, 9.1, 9.8, 10.3], "r²SCAN+rVV10": [-0.52, 0.52, 8.7, 9.5, 10.1], "optB88-vdW": [-0.33, 0.54, 8.6, 9.4, 10.0], "RPBE": [-0.27, 0.53, 8.7, 9.5, 10.0], "bonds_at_the_saddle": "C–H 1.56 Å", "log10_prefactor": 14.1}, {"step": "CH2C(C)CH* → CHC(C)CH* + H*", "times": "2", "rev-vdW-DF2": [-0.18, 0.77, 6.0, 7.2, 8.0], "r²SCAN+rVV10": [-0.2, 0.83, 5.3, 6.6, 7.6], "optB88-vdW": [-0.12, 0.88, 4.8, 6.3, 7.2], "RPBE": [-0.14, 0.85, 5.2, 6.5, 7.5], "bonds_at_the_saddle": "C–H 1.57 Å", "log10_prefactor": 14.0}, {"step": "CHC(C)CH* → CHCC* + CH*", "times": "2", "rev-vdW-DF2": [-0.22, 0.77, 5.7, 7.1, 8.0], "r²SCAN+rVV10": [-0.29, 0.79, 5.5, 6.9, 7.9], "optB88-vdW": [-0.2, 0.79, 5.5, 6.9, 7.9], "RPBE": [-0.17, 0.78, 5.6, 7.0, 8.0], "bonds_at_the_saddle": "C–C 2.07 Å", "log10_prefactor": 13.8}, {"step": "N(CH3)2* → CH3NCH2* + H*", "rev-vdW-DF2": [-0.3, 0.61, 7.2, 8.2, 8.8], "r²SCAN+rVV10": [-0.33, 0.66, 6.7, 7.7, 8.5], "optB88-vdW": [-0.26, 0.68, 6.5, 7.6, 8.4], "RPBE": [-0.24, 0.64, 6.9, 7.9, 8.6], "bonds_at_the_saddle": "C–H 1.55 Å", "log10_prefactor": 13.6}, {"step": "CH3NCH2* → CH3NCH2(g)", "times": "2", "rev-vdW-DF2": [2.32, 2.32, -6.8, -2.6, 0.3], "r²SCAN+rVV10": [2.57, 2.57, -9.5, -4.8, -1.5], "optB88-vdW": [2.28, 2.28, -6.5, -2.3, 0.6], "RPBE": [1.31, 1.31, 4.0, 6.3, 7.9], "log10_prefactor": 17.8}, {"step": "CHCC* → CCC* + H*", "times": "2", "rev-vdW-DF2": [0.58, 1.24, 0.6, 2.7, 4.2], "r²SCAN+rVV10": [0.55, 1.25, 0.6, 2.7, 4.2], "optB88-vdW": [0.56, 1.3, -0.1, 2.2, 3.7], "RPBE": [0.61, 1.38, -0.8, 1.5, 3.2], "bonds_at_the_saddle": "C–H 1.56 Å", "log10_prefactor": 13.6}, {"step": "CCC* → C2* + C*", "times": "2", "rev-vdW-DF2": [-1.1, 0.71, 5.5, 6.8, 7.7], "r²SCAN+rVV10": [-1.14, 0.76, 5.0, 6.4, 7.4], "optB88-vdW": [-1.02, 0.68, 5.9, 7.1, 8.0], "RPBE": [-1.04, 0.64, 6.3, 7.4, 8.2], "bonds_at_the_saddle": "C–C 1.97 Å", "log10_prefactor": 13.1}, {"step": "CH* → C* + H*", "times": "2", "rev-vdW-DF2": [0.03, 0.78, 6.3, 7.5, 8.4], "r²SCAN+rVV10": [-0.04, 0.78, 6.2, 7.5, 8.4], "optB88-vdW": [0.02, 0.84, 5.6, 7.0, 7.9], "RPBE": [0.0, 0.78, 6.3, 7.5, 8.4], "bonds_at_the_saddle": "C–H 1.49 Å", "log10_prefactor": 14.4}, {"step": "2 C* → C2*", "times": "2", "rev-vdW-DF2": [-0.78, 1.27, -0.8, 1.6, 3.3], "r²SCAN+rVV10": [-0.82, 1.28, -0.8, 1.6, 3.2], "optB88-vdW": [-0.76, 1.18, 0.2, 2.4, 4.0], "RPBE": [-0.76, 1.16, 0.5, 2.6, 4.2], "bonds_at_the_saddle": "C–C 3.21 Å", "log10_prefactor": 12.8}, {"step": "2 H* → H2*", "times": "10", "rev-vdW-DF2": [0.9, 1.0, 2.9, 4.7, 6.0], "r²SCAN+rVV10": [1.05, 1.12, 1.6, 3.7, 5.1], "optB88-vdW": [0.91, 1.03, 2.6, 4.5, 5.8], "RPBE": [0.9, 1.0, 2.9, 4.7, 6.0], "bonds_at_the_saddle": "H–H 1.21 Å", "log10_prefactor": 13.5}, {"step": "H2* → H2(g)", "times": "10", "rev-vdW-DF2": [0.22, 0.22, 12.4, 12.7, 12.9], "r²SCAN+rVV10": [0.3, 0.3, 11.6, 12.0, 12.3], "optB88-vdW": [0.19, 0.19, 12.8, 13.0, 13.1], "RPBE": [0.03, 0.03, 13.0, 13.1, 13.1], "log10_prefactor": 14.7}, {"step": "2 N* → N2*", "rev-vdW-DF2": [1.75, 1.91, -6.9, -3.4, -0.9], "r²SCAN+rVV10": [1.78, 1.98, -7.8, -4.1, -1.5], "optB88-vdW": [1.78, 1.94, -7.2, -3.7, -1.1], "RPBE": [1.71, 1.89, -6.8, -3.3, -0.8], "bonds_at_the_saddle": "N–N 1.68 Å", "log10_prefactor": 13.3}, {"step": "N2* → N2(g)", "rev-vdW-DF2": [1.41, 1.41, 1.6, 4.1, 5.9], "r²SCAN+rVV10": [1.54, 1.54, 0.1, 2.9, 4.9], "optB88-vdW": [1.26, 1.26, 3.2, 5.4, 7.0], "RPBE": [0.43, 0.43, 12.0, 12.7, 13.1], "log10_prefactor": 16.5}, {"step": "Mo* → Mo(s)", "reaction_energy_eV": {"rev-vdW-DF2": -0.21, "r²SCAN+rVV10": -0.24, "optB88-vdW": -0.19, "RPBE": -0.17}}]}, {"dose": "H2", "sum": "16 H2(g) + 4 C2* → 8 CH4(g)", "steps": [{"step": "H2(g) → H2*", "times": "16", "rev-vdW-DF2": [-0.22, 0.0, 5.8, 5.7, 5.7], "r²SCAN+rVV10": [-0.3, 0.0, 5.8, 5.7, 5.7], "optB88-vdW": [-0.19, 0.0, 5.8, 5.7, 5.6], "RPBE": [-0.03, 0.0, 4.2, 4.3, 4.4]}, {"step": "H2* → 2 H*", "times": "16", "rev-vdW-DF2": [-0.9, 0.1, 12.6, 12.6, 12.7], "r²SCAN+rVV10": [-1.05, 0.07, 12.9, 12.9, 12.9], "optB88-vdW": [-0.91, 0.12, 12.4, 12.5, 12.5], "RPBE": [-0.9, 0.1, 12.6, 12.6, 12.7], "bonds_at_the_saddle": "H–H 1.21 Å", "log10_prefactor": 13.5}, {"step": "C2* + H* → CHC*", "times": "4", "rev-vdW-DF2": [0.3, 0.75, 5.0, 6.4, 7.3], "r²SCAN+rVV10": [0.37, 0.81, 4.3, 5.8, 6.9], "optB88-vdW": [0.32, 0.8, 4.4, 5.9, 7.0], "RPBE": [0.32, 0.77, 4.7, 6.1, 7.1], "bonds_at_the_saddle": "C–H 1.50 Å", "log10_prefactor": 12.9}, {"step": "CHC* → CH* + C*", "times": "4", "rev-vdW-DF2": [0.45, 1.37, -1.1, 1.5, 3.2], "r²SCAN+rVV10": [0.49, 1.44, -1.8, 0.9, 2.7], "optB88-vdW": [0.41, 1.25, 0.3, 2.6, 4.2], "RPBE": [0.44, 1.21, 0.7, 2.9, 4.5], "bonds_at_the_saddle": "C–C 3.34 Å", "log10_prefactor": 13.5}, {"step": "C* + H* → CH*", "times": "4", "rev-vdW-DF2": [-0.03, 0.75, 5.6, 7.0, 7.9], "r²SCAN+rVV10": [0.04, 0.82, 4.9, 6.4, 7.4], "optB88-vdW": [-0.02, 0.82, 4.9, 6.4, 7.4], "RPBE": [0.0, 0.77, 5.4, 6.8, 7.8], "bonds_at_the_saddle": "C–H 1.49 Å", "log10_prefactor": 13.6}, {"step": "CH* + H* → CH2*", "times": "8", "rev-vdW-DF2": [0.5, 0.77, 4.8, 6.3, 7.2], "r²SCAN+rVV10": [0.56, 0.82, 4.3, 5.8, 6.9], "optB88-vdW": [0.43, 0.84, 4.1, 5.6, 6.7], "RPBE": [0.35, 0.78, 4.7, 6.1, 7.1], "bonds_at_the_saddle": "C–H 1.43 Å", "log10_prefactor": 13.0}, {"step": "CH2* + H* → CH3*", "times": "8", "rev-vdW-DF2": [0.08, 0.78, 4.5, 5.9, 6.9], "r²SCAN+rVV10": [0.08, 0.85, 3.8, 5.3, 6.4], "optB88-vdW": [0.07, 0.83, 3.9, 5.4, 6.5], "RPBE": [0.05, 0.82, 4.0, 5.5, 6.6], "bonds_at_the_saddle": "C–H 1.61 Å", "log10_prefactor": 12.8}, {"step": "CH3* + H* → CH4*", "times": "8", "rev-vdW-DF2": [0.36, 1.0, 3.0, 5.0, 6.3], "r²SCAN+rVV10": [0.49, 1.17, 1.3, 3.5, 5.1], "optB88-vdW": [0.31, 1.01, 3.0, 4.9, 6.3], "RPBE": [0.09, 0.86, 4.6, 6.2, 7.4], "bonds_at_the_saddle": "C–H 1.59 Å", "log10_prefactor": 13.8}, {"step": "CH4* → CH4(g)", "times": "8", "rev-vdW-DF2": [0.18, 0.18, 11.3, 11.5, 11.6], "r²SCAN+rVV10": [0.27, 0.27, 10.4, 10.7, 10.9], "optB88-vdW": [0.2, 0.2, 11.1, 11.3, 11.4], "RPBE": [-0.12, 0.0, 13.0, 13.1, 13.1], "log10_prefactor": 13.1}]}]}, "competing_reactions": {"fastest_steps_of_each_reactant_and_ligand": {"Mo((CH3)3CN)2(N(CH3)2)2*": [{"step": "Mo((CH3)3CN)2(N(CH3)2)2* + H* → Mo((CH3)3CN)2(N(CH3)2)* + HN(CH3)2*", "note": "Its top isn't a converged saddle, but is held where a learned potential's was.", "rev-vdW-DF2": [-1.17, 0.0, 13.0, 13.1, 13.1], "r²SCAN+rVV10": [-1.02, 0.0, 13.0, 13.1, 13.1], "optB88-vdW": [-1.26, 0.08, 12.5, 12.6, 12.6], "RPBE": [-2.31, 0.0, 13.0, 13.1, 13.1], "log10_prefactor": 13.1}, {"step": "Mo((CH3)3CN)2(N(CH3)2)2* → Mo((CH3)3CN)2(CH3NCH2)(N(CH3)2)* + H*", "values": "as above"}, {"step": "Mo((CH3)3CN)2(N(CH3)2)2* → Mo((CH3)3CN)(N(CH3)2)2* + (CH3)3CN*", "rev-vdW-DF2": [-1.7, 0.15, 10.8, 11.2, 11.5], "r²SCAN+rVV10": [-1.6, 0.2, 10.3, 10.8, 11.1], "optB88-vdW": [-1.74, 0.09, 11.5, 11.8, 11.9], "RPBE": [-2.6, 0.02, 12.3, 12.4, 12.5], "bonds_at_the_saddle": "Mo–N 2.60 Å", "log10_prefactor": 12.5}, {"step": "Mo((CH3)3CN)2(N(CH3)2)2* → Mo((CH3)3CN)2(N(CH3)2)2(g)", "rev-vdW-DF2": [4.77, 4.77, -26.9, -17.9, -11.7], "r²SCAN+rVV10": [5.59, 5.59, -35.5, -25.1, -17.8], "optB88-vdW": [4.68, 4.68, -25.9, -17.2, -11.1], "RPBE": [0.34, 0.34, 13.0, 13.1, 13.1], "log10_prefactor": 24.0}], "H2*": [{"step": "H2* → H2(g)", "values": "as above"}, {"step": "H2* → 2 H*", "values": "as above"}], "(CH3)3CN*": [{"step": "(CH3)3CN* → CH3C(CH2)(CH3)N* + H*", "rev-vdW-DF2": [-0.18, 0.64, 7.3, 8.2, 8.8], "r²SCAN+rVV10": [-0.28, 0.65, 7.2, 8.1, 8.7], "optB88-vdW": [-0.11, 0.73, 6.3, 7.4, 8.1], "RPBE": [-0.01, 0.81, 5.5, 6.7, 7.6], "bonds_at_the_saddle": "C–H 1.54 Å", "log10_prefactor": 13.8}], "N(CH3)2*": [{"step": "N(CH3)2* → CH3NCH2* + H*", "values": "as above"}]}, "the_precursor_alone": {"about": "One dose and purge of the precursor on the clean face at 400 °C, in rev-vdW-DF2's simulation.", "gases_given_off_less_taken_up_per_nm2": {"H2(g)": 19, "N2(g)": 5.0, "CH3C(CH2)CH3(g)": 4.9, "Mo((CH3)3CN)2(N(CH3)2)2(g)": -2.6, "CH3NCH2(g)": 0.34, "HN(CH3)2(g)": 0.081}, "left_on_each_nm2": {"C2*": 5.6, "Mo*": 0.97, "N*": 0.21, "C*": 0.059}, "one_of_its_routes": "Mo((CH3)3CN)2(N(CH3)2)2(g) → Mo(s) + 2 CH3C(CH2)CH3(g) + 7 H2(g) + 2 N2(g) + 2 C2*", "steps": [{"step": "Mo((CH3)3CN)2(N(CH3)2)2(g) → Mo((CH3)3CN)2(N(CH3)2)2*", "values": "as above"}, {"step": "Mo((CH3)3CN)2(N(CH3)2)2* → Mo((CH3)3CN)2(CH3NCH2)(N(CH3)2)* + H*", "values": "as above"}, {"step": "Mo((CH3)3CN)2(CH3NCH2)(N(CH3)2)* → Mo((CH3)3CN)2(N(CH3)2)* + CH3NCH2*", "values": "as above"}, {"step": "Mo((CH3)3CN)2(N(CH3)2)* → Mo((CH3)3CN)2* + N(CH3)2*", "values": "as above"}, {"step": "Mo((CH3)3CN)2* → Mo(CH3C(CH2)(CH3)N)((CH3)3CN)* + H*", "values": "as above"}, {"step": "Mo(CH3C(CH2)(CH3)N)((CH3)3CN)* → Mo((CH3)3CN)* + CH3C(CH2)(CH3)N*", "values": "as above"}, {"step": "Mo((CH3)3CN)* → Mo(CH3C(CH2)(CH3)N)* + H*", "values": "as above"}, {"step": "Mo(CH3C(CH2)(CH3)N)* → Mo* + CH3C(CH2)(CH3)N*", "values": "as above"}, {"step": "CH3C(CH2)(CH3)N* → CH3C(CH2)CH3* + N*", "times": "2", "values": "as above"}, {"step": "CH3C(CH2)CH3* → CH3C(CH2)CH3(g)", "times": "2", "rev-vdW-DF2": [1.38, 1.38, 2.6, 5.2, 7.0], "r²SCAN+rVV10": [1.63, 1.63, -0.1, 3.0, 5.1], "optB88-vdW": [1.32, 1.32, 3.3, 5.7, 7.4], "RPBE": [0.14, 0.14, 13.0, 13.1, 13.1], "log10_prefactor": 17.3}, {"step": "N(CH3)2* → CH3NCH2* + H*", "values": "as above"}, {"step": "CH3NCH2* → CH3NCH* + H*", "times": "2", "rev-vdW-DF2": [-0.12, 0.51, 9.1, 9.9, 10.4], "r²SCAN+rVV10": [-0.21, 0.52, 9.0, 9.8, 10.3], "optB88-vdW": [-0.04, 0.55, 8.7, 9.5, 10.1], "RPBE": [0.03, 0.49, 9.3, 10.1, 10.5], "bonds_at_the_saddle": "C–H 1.62 Å", "log10_prefactor": 14.3}, {"step": "CH3NCH* → CH3NC* + H*", "times": "2", "rev-vdW-DF2": [-0.39, 0.32, 10.4, 10.8, 11.1], "r²SCAN+rVV10": [-0.42, 0.34, 10.2, 10.7, 11.0], "optB88-vdW": [-0.38, 0.37, 9.9, 10.4, 10.8], "RPBE": [-0.42, 0.34, 10.2, 10.7, 11.0], "bonds_at_the_saddle": "C–H 1.44 Å", "log10_prefactor": 13.7}, {"step": "CH3NC* → CH2NC* + H*", "times": "2", "rev-vdW-DF2": [-0.07, 0.69, 6.4, 7.5, 8.2], "r²SCAN+rVV10": [-0.15, 0.68, 6.6, 7.6, 8.3], "optB88-vdW": [-0.03, 0.78, 5.5, 6.7, 7.6], "RPBE": [0.06, 0.85, 4.8, 6.1, 7.1], "bonds_at_the_saddle": "C–H 1.49 Å", "log10_prefactor": 13.6}, {"step": "CH2NC* → CHNC* + H*", "times": "2", "rev-vdW-DF2": [-0.32, 0.39, 10.1, 10.6, 10.9], "r²SCAN+rVV10": [-0.38, 0.38, 10.1, 10.6, 11.0], "optB88-vdW": [-0.3, 0.44, 9.6, 10.1, 10.6], "RPBE": [-0.4, 0.35, 10.5, 10.9, 11.2], "bonds_at_the_saddle": "C–H 1.51 Å", "log10_prefactor": 14.0}, {"step": "CHNC* → CN* + CH*", "times": "2", "rev-vdW-DF2": [-0.98, 0.66, 6.6, 7.7, 8.6], "r²SCAN+rVV10": [-1.08, 0.63, 6.9, 8.0, 8.8], "optB88-vdW": [-0.92, 0.7, 6.1, 7.3, 8.2], "RPBE": [-0.73, 0.83, 4.8, 6.2, 7.3], "bonds_at_the_saddle": "N–C 1.79 Å", "log10_prefactor": 13.5}, {"step": "CN* → C* + N*", "times": "2", "rev-vdW-DF2": [-0.18, 0.78, 5.0, 6.4, 7.4], "r²SCAN+rVV10": [-0.16, 0.86, 4.1, 5.7, 6.8], "optB88-vdW": [-0.2, 0.79, 5.0, 6.4, 7.4], "RPBE": [-0.17, 0.79, 4.9, 6.3, 7.3], "bonds_at_the_saddle": "C–N 1.98 Å", "log10_prefactor": 13.3}, {"step": "CH* → C* + H*", "times": "2", "values": "as above"}, {"step": "2 C* → C2*", "times": "2", "values": "as above"}, {"step": "2 H* → H2*", "times": "7", "values": "as above"}, {"step": "H2* → H2(g)", "times": "7", "values": "as above"}, {"step": "2 N* → N2*", "times": "2", "values": "as above"}, {"step": "N2* → N2(g)", "times": "2", "values": "as above"}, {"step": "Mo* → Mo(s)", "values": "as above"}]}, "by_thermodynamics": {"about": "Each reactant's most favourable overall reaction by itself or with the film, whatever its rate, among the calculated solids and this network's gases, by rev-vdW-DF2's free energy at 300 °C.", "Mo((CH3)3CN)2(N(CH3)2)2": {"reaction": "31 Mo(s) + Mo((CH3)3CN)2(N(CH3)2)2(g) → 12 Mo2C(s) + 4 Mo2N(s) + 15 H2(g)", "electronic energy, and free energy at 200, 300 and 400 °C with each gas at 1 bar, in eV": {"rev-vdW-DF2": [-6.05, -17.39, -19.0, -20.66], "r²SCAN+rVV10": [-3.87, -15.22, -16.82, -18.49], "optB88-vdW": [-5.37, -16.71, -18.32, -19.98], "RPBE": [-0.88, -12.23, -13.83, -15.5]}, "agreement": "The functionals agree on the sign at 300 °C, where they differ by up to 5.17 eV, or 30% of its mean size."}, "H2": "none"}, "decomposition_in_the_gas": {"method": "Single points in Gaussian bases in our DFT code, on PBE0-D3(BJ) structures, for the single steps that a search with the learned potential OrbMol-v2 found likeliest. Saddles have transition-state theory's rates, and bonds that break without one a ceiling, from rejoining at every collision. The rates are for 10 Pa of the vapour in 100 Pa of N2, and are forward ones alone, so less is lost where the products rejoin. Surfaces, chains and routes of several steps aren't counted, and can be far faster. Against 5 measured rates of silanes' and aluminium alkyls' eliminations at high pressure, the rates were off by a mean factor of 18.1 in ωB97M-V, 19.8 in PBE0-D3(BJ) and 86.0 in r²SCAN-D4. As free-energy barriers, in ωB97M-V, 8 differences between them of over 0.2 eV (0.68 on average) were 29% off, and 100% had the right sign. So ωB97M-V missed our pass mark (tenfold, with differences under 50% off and 85% right in sign). No transition metal's rate was checked, nor the slowing at low pressure. These rates aren't in the simulation.", "Mo((CH3)3CN)2(N(CH3)2)2": {"fastest_at_400_°C": "Mo((CH3)3CN)2(N(CH3)2)2 → Mo(CH3C(CH3)N)((CH3)3CN)(N(CH3)2)2 + CH3", "log10 of a ceiling on the calculated channels' forward rate per second at 200, 300 and 400 °C": {"ωB97M-V": [-6.4, -2.9, 0.1], "PBE0-D3(BJ)": [-5.2, -2.0, 0.5], "r²SCAN-D4": [-5.2, -1.6, 1.5], "ωB97M(2)": [-6.3, -3.0, -0.6]}}, "H2": {"fastest_at_400_°C": "H2 → 2 H", "log10 of a ceiling on the calculated channels' forward rate per second at 200, 300 and 400 °C": {"ωB97M-V": [-39.8, -31.6, -25.8], "PBE0-D3(BJ)": [-38.0, -30.1, -24.5], "r²SCAN-D4": [-39.4, -31.3, -25.6], "ωB97M(2)": [-39.8, -31.6, -25.8], "CCSD(T)": [-40.2, -31.9, -26.1]}}}}, "simulated_growth": {"about": "Simulated every 25 °C. Growth is the metal's atoms a nm² in the last cycle, and counts from 0.15. It's unlimited, as in chemical vapour deposition, if it's over 30 or if a dose of the precursor by itself still deposits over a quarter as much after 200 to 1,900 s of it, on the shared steps, which lack any traps or routes that this cycle's add. That deposit may then still be changing, by tenfold or more. What one reactant deposits otherwise is named at about that share, and etching is a net loss of the metal. Such rates assume an endless supply of gas. Self-limited growth needn't be saturated, since the cycle may clear the residues that stop a reactant by itself. A window is where growth is self-limited, the metal's share of the deposit is within 9 at.% of the film's, the precursor doesn't go on depositing with its residues, and no foreign solid is named. One is named only if it's favoured at the end of every dose (in unlimited growth, of the precursor's), among the elements and the incomplete set of compounds, nearly all binary, that were calculated. The face also has to hold over one atom a nm² of each of its foreign elements, even if only in whole ligands, so a solid may be favoured within a window too. Of several, the one that gains most for each of its atoms is named, though another may be more stable. All four functionals put every checked deposition from a halide, a carbonyl or RuO4 too far uphill, by about half of its enthalpy's mean size, so a lack of growth, or etching, may be false even where they agree.", "doubt": "The precursor's carbon has no sink in the model's main runs, so any that stays shuts the face, and limits the growth by assumption. A lack of deposition by the precursor alone, or a window's upper end, is therefore no sign that it's stable. In the other limit, if its carbon can also become graphite with no barrier, which may be too easy, the precursor alone first goes on depositing at 225 °C in rev-vdW-DF2. Only bare C atoms and chains become graphite, so any other fragments can jam the face, and delay that by over 100 K.", "rev-vdW-DF2": {"outcomes": {"50 °C": "no growth of Mo, with solid C favoured", "75 °C": "no growth of Mo, with solid MoC favoured", "100 to 125 °C": "no growth of Mo, with solid C favoured", "150 to 600 °C": "no growth of Mo, with solid MoC favoured", "625 to 650 °C": "no growth of Mo, with solid Mo2C favoured"}, "°C": [100, 150, 200, 250, 300, 350, 400], "Mo in a cycle": [0, 0, 0.011, 0, 0, 0, 0], "Mo from the precursor alone, with no sink for its carbon": [0, 0.0072, 0, 0.026, 0, 0, 0], "Mo from the precursor alone, if its residues can form solids, and its carbon graphite, with no barrier": [0.0074, 0.011, 0.027, 0.59, 4.0, 18, 35], "C left in broken ligands by its first dose": [7.8, 7.4, 5.5, 5.7, 6.4, 9.6, 11], "at_400_°C_where_the_cycles_give_no_growth": {"left_on_each_nm2": {"C2*": 5.8, "Mo*": 0.97}, "most_limiting_step": "CH3* + H* → CH4*, in the dose and purge of H2. Its barrier on the bare face is 1.00 eV. Made ten times faster both ways, it raises the growth a few cycles later from 0.0022 to 0.008, the most of 31 tried that pile up no residue. Over the last 20 of 200 more cycles the mean growth is 0.0083 with that haste, and 0.0022 without."}}, "r²SCAN+rVV10": {"outcomes": {"50 °C": "no growth of Mo, with solid C favoured", "75 to 100 °C": "no growth of Mo, with solid MoC favoured", "125 °C": "no growth of Mo, with solid C favoured", "150 to 650 °C": "no growth of Mo, with solid MoC favoured"}, "°C": [100, 150, 200, 250, 300, 350, 400], "Mo in a cycle": [0, 0, 0.0076, 0.011, 0, 0, 0], "Mo from the precursor alone, with no sink for its carbon": [0, 0.024, 0, 0.0097, 0.0096, 0, 0], "Mo from the precursor alone, if its residues can form solids, and its carbon graphite, with no barrier": [0, 0.021, 0.0061, 0.26, 2.3, 14, 58], "C left in broken ligands by its first dose": [7.9, 7.5, 4.6, 6.4, 6.5, 8.3, 11], "at_400_°C_where_the_cycles_give_no_growth": {"left_on_each_nm2": {"C2*": 5.8, "Mo*": 0.56}, "most_limiting_step": "CH3* + H* → CH4*, in the dose and purge of H2. Its barrier on the bare face is 1.17 eV. Made ten times faster both ways, it raises the growth a few cycles later from 0.0039 to 0.021, the most of 32 tried that pile up no residue. Over the last 20 of 200 more cycles the mean growth is 0.022 with that haste, and 0.0039 without."}}, "optB88-vdW": {"outcomes": {"50 to 200 °C": "no growth of Mo, with solid C favoured", "225 to 575 °C": "no growth of Mo, with solid MoC favoured", "600 to 650 °C": "no growth of Mo, with solid Mo2C favoured"}, "°C": [100, 150, 200, 250, 300, 350, 400], "Mo in a cycle": [0, 0, 0.0084, 0.0082, 0, 0, 0], "Mo from the precursor alone, with no sink for its carbon": [0, 0.025, 0, 0.029, 0.012, 0, 0], "Mo from the precursor alone, if its residues can form solids, and its carbon graphite, with no barrier": [0, 0.023, 0.012, 0.24, 1.6, 9.3, 45], "C left in broken ligands by its first dose": [7.7, 7.3, 4.6, 5.6, 6.2, 8.5, 11], "at_400_°C_where_the_cycles_give_no_growth": {"left_on_each_nm2": {"C2*": 5.8, "Mo*": 1.2}, "most_limiting_step": "CH3* + H* → CH4*, in the dose and purge of H2. Its barrier on the bare face is 1.01 eV. Made ten times faster both ways, it raises the growth a few cycles later from 0.0039 to 0.011, the most of 31 tried that pile up no residue. Over the last 20 of 200 more cycles the mean growth is 0.012 with that haste, and 0.0039 without."}}, "RPBE": {"outcomes": {"50 to 150 °C": "no growth of Mo, with solid Mo2C favoured", "175 to 650 °C": "no growth of Mo"}, "°C": [100, 150, 200, 250, 300, 350, 400], "Mo in a cycle": [0, 0, 0, 0, 0, 0, 0], "Mo from the precursor alone, with no sink for its carbon": [0, 0, 0, 0, 0, 0, 0], "Mo from the precursor alone, if its residues can form solids, and its carbon graphite, with no barrier": [0, 0, 0, 0, 0, 0, 0], "C left in broken ligands by its first dose": [0.16, 0.043, 0.011, 0, 0, 0, 0], "at_400_°C_where_the_cycles_give_no_growth": {"left_on_each_nm2": {"Mo*": 1.9}, "most_limiting_step": "Mo((CH3)3CN)2(N(CH3)2)2* → Mo((CH3)3CN)2(N(CH3)2)* + N(CH3)2*, in the dose and purge of Mo((CH3)3CN)2(N(CH3)2)2. Its barrier on the bare face is 0.02 eV. Made ten times faster both ways, it raises the growth a few cycles later from 0.00019 to 0.00037, the most of 39 tried that pile up no residue. Over the last 20 of 200 more cycles the mean growth is 0.00031 with that haste, and 0.00018 without."}}, "rev-vdW-DF2, if every adsorbate crowds every other": {"50 to 75 °C": "no growth of Mo, with solid C favoured", "100 to 200 °C": "no growth of Mo, with solid MoC favoured", "225 to 250 °C": "no growth of Mo, with solid MoC favoured; the precursor by itself deposits more if its residues can form MoN", "275 °C": "no growth of Mo, with solid MoC favoured; the precursor by itself deposits more if its residues can form Mo2C", "300 to 400 °C": "no growth of Mo, with solid MoC favoured", "425 to 600 °C": "no growth of Mo, with solid MoC favoured; the precursor by itself deposits more if its residues can form MoC", "625 °C": "no growth of Mo, with solid Mo2C favoured; the precursor by itself deposits more if its residues can form MoC", "650 °C": "no growth of Mo, with solid MoC favoured; the precursor by itself deposits more if its residues can form MoC"}}, "one_simulated_cycle": {"about": "Cycle 32 of rev-vdW-DF2's simulation at 400 °C, on each nm². Only the largest amounts are given.", "doses": [{"dose": "Mo((CH3)3CN)2(N(CH3)2)2", "gases_given_off_less_taken_up": {"H2(g)": 0.0077}, "left_after_its_purge": {"C2*": 5.8, "Mo*": 0.97}}, {"dose": "H2", "gases_given_off_less_taken_up": {"H2(g)": -0.0054}, "left_after_its_purge": {"C2*": 5.8, "Mo*": 0.97}}]}, "simulated_window_up_to_400_°C": {"rev-vdW-DF2": "none", "r²SCAN+rVV10": "none", "optB88-vdW": "none", "RPBE": "none", "agreement": "No functional has one.", "rev-vdW-DF2, if every adsorbate crowds every other": "none"}}